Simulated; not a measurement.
{"formula": "Ti2CrIr2AgAl2", "space_group": "P-4m2", "property": "magnetocrystalline anisotropy and orbital moments", "method": {"name": "r²SCAN with spin–orbit coupling, in the projected form, by second variation, summed by tetrahedra", "program": "dft", "known_error": "On 20 ferromagnetic metals in our tests, given their measured structures and orders, it had the measured easy direction for 16 and the anisotropy constant within a factor of two for 10, but another order can reverse its sign. r²SCAN has no unique form for spins that can tilt. On 60 random magnets with small cells, in the DFT code but with smearing, older PAW data and coarser k-meshes, the spin–orbit part in its multicollinear form, which we trust less, differed from the projected form's by a median of 21%, and had the other sign for 6. In the projected form, second variation came within 10% of self-consistent runs for 56 of the 58 of those that had both."}, "notes": ["With so heavy an element, second variation can be a third off a self-consistent result.", "The anisotropy is for 0 K, and includes the dipolar energy. We haven't tested the orbital moments against measurements.", "An element's sites are numbered as they come in the structure.", "The remaining notes are on the crystal's structure and ground state.", "r²SCAN puts the magnetic metals Cr, Fe and Co too low in energy beside many of their compounds, so one that has been made can seem unstable, most of all where that element is among its competing phases.", "r²SCAN can give a metal moments that are too large, or that the real one lacks, and can choose the wrong order."], "values": {"anisotropy_constant_MJ_per_m3": 0.54, "anisotropy_energy_meV_per_magnetic_atom": 0.39, "easy_axis": "c", "direction_is_clear_of_the_k_point_error": true, "spin_magnetisation_T": 0.15, "orbital_moments_μB": {"spins along c": {"Ti": -0.018, "Cr": 0.039, "Ir1": 0.002, "Ir2": 0.022, "Ag": 0.002}, "spins along a": {"Ti": -0.011, "Cr": 0.06, "Ir1": 0.013, "Ir2": 0.02, "Ag": 0.003}}}, "structure": {"cell": {"a": 4.337, "c": 6.172}, "sites": [["Ti", "2g", 0, 0.5, 0.24], ["Cr", "1a", 0, 0, 0], ["Ir", "1b", 0.5, 0.5, 0], ["Ir", "1d", 0, 0, 0.5], ["Ag", "1c", 0.5, 0.5, 0.5], ["Al", "2g", 0, 0.5, 0.7524]], "relaxed_in": "r²SCAN", "starting_structure": "a calculated one from the Open Quantum Materials Database"}, "ground_state": {"method": "r²SCAN", "program": "dft", "energy_above_hull_meV_per_atom": 78, "magnetic_order": "ferromagnetic"}, "notes_on_the_results": {"notes": ["Spin–orbit coupling is added to the collinear state by second variation. In r²SCAN the spin moments within atomic spheres are Ti −0.28, Cr 1.96, Ir1 0.06, Ir2 0.07 μB.", "The easy axis is c. Spins at right angles to it, along a, cost 0.391 meV per magnetic atom more, so K = 0.54 MJ/m³, to within about 0.13 from the k-points and how they are summed.", "In meV per magnetic atom, the energy along a less that along c is made of +0.207 from spin–orbit coupling in second variation with smearing, +0.188 from removing the smearing and −0.005 from the dipolar fields between the atoms (without a sample's shape). Half the change in each element's spin–orbit energy is Ti +0.019, Cr +0.053, Ir +0.039, Ag +0.002, Al +0.007. That splits what two elements cause together equally between them, and would add up to the first part if second order were exact. Here the shares add up to +0.120, which is far from it, so they are at best a rough guide to which element causes the anisotropy.", "Orbital moments are means over a site's atoms, projected on orthogonalised (Löwdin) atomic orbitals, in second variation, and positive where parallel to the atom's spin.", "The anisotropy field 2|K|/M would be 9.3 T and the hardness 5.67, but no field, magnetic hardness or energy product is given as a value where μ₀M is under 0.2 T.", "The dipolar part is summed over the spin density of the run without spin–orbit coupling. It leaves out each atom's field on itself, taking an atom to be all the points that lie nearest to it. With touching spheres as the atoms, it would be −0.004 meV per magnetic atom, in place of −0.005.", "In its projected form, r²SCAN sees the spin density only along the direction that is being tested, so a tilt of the spins away from that direction has no exchange field.", "The finest k-mesh has 11,664 points. The directions' energies are summed on it by tetrahedra, which have no smearing but converge more slowly with the k-mesh. The density, the spin and orbital moments and the elements' shares have a Gaussian smearing of 0.1 eV. The PAW data and the cutoff, of 627 eV, are the defaults of the DFT code."]}, "run_times": {"this_property": ["r²SCAN single point (8 atoms, 432 k-points, spin-polarised): 36 s on 4 vCPUs (Intel Xeon).", "NumPy and SciPy, dipolar sum over the spin density: 4 s on 4 vCPUs (Intel Xeon).", "r²SCAN single point with force-theorem magnetic anisotropy, continued from the converged state, 2 runs (8 atoms, 432 k-points, spin-polarised): 4.2 min (3,456-point k-mesh for the non-self-consistent bands) and 8.6 min (11,664-point k-mesh for the non-self-consistent bands) on 4 vCPUs (Intel Xeon).", "Together these used 54 vCPU-minutes."]}}